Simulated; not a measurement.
{"formula": "FrNiVF6", "space_group": "Imma", "property": "orbital make-up of the electronic states", "method": {"name": "r²SCAN+U (U = 2.4 eV on Ni and 1 eV on V), with Löwdin's projections of the states", "program": "our DFT code", "known_error": "In our tests on eleven compounds of Cr to Ni, VASP's U, which acts on other orbitals than our DFT code's, gave the d states 1 to 9 points more of the valence edge, in one made the lowest empty state another band's, and moved the d states' centre up by up to 0.4 eV and the anion's p down by up to 0.6 in the five where those were compared, while another choice of orbitals often changes a share by 10 to 60% of itself."}, "notes": ["Our DFT code projects the states on free atoms' orbitals, made orthogonal by Löwdin's method, and our own script averages over energy, so counts and shares are approximate.", "A shell's centre is the mean energy of the middle 80% of its filled states, over all its element's atoms, and its marks are the means around their 10% and 90% points. Its count includes its share of the bonds, so a formally empty shell has one too.", "What a shell has below the lowest energy that is counted, as in the 2s bands of N, O and F, is left out, so its count can be short.", "Energies are from the valence-band top, and states are counted down to −12 eV. A shell may have gaps between its marks, so its centre is a mean and needn't be a level. Weight in a distant band can pull a mark far out, and the centre too.", "The U lowers the filled states of the shell that it acts on and raises the empty ones, so these figures depend on its size.", "The shares of the highest filled and the lowest empty state are means over any states that are degenerate with them. Those within 0.3 eV can differ, since a flatter band nearby can outweigh that state.", "The rest of the states lies in shells that aren't named, such as most elements' outer s, or in no orbital, as between the atoms. Most metals' empty p shells aren't projected on, so their neighbours' counts and shares take in part of that weight.", "The values leave out spin–orbit coupling.", "The remaining notes are on the crystal's structure and ground state.", "Nearly all the compounds of Fr from which the hull is built are copies of like elements' compounds, so a missing competing phase is likelier than usual.", "In our tests on five chlorides and bromides, the gap in r²SCAN with a U was up to 1.5 eV too narrow. We have tested no fluoride, whose gap may be several eV too narrow.", "r²SCAN+U can choose the wrong magnetic order, or give one to a crystal that really has none."], "caution": "The crystal's structure or ground state is in some doubt; see the notes after the results.", "values": {"filled_shells": {"Ni 3d": {"electrons_per_atom": 8.1, "centre_eV": -3.04, "lower_mark_eV": -6.1, "upper_mark_eV": -1.6}, "V 3d": {"electrons_per_atom": 2.9, "centre_eV": -2.25, "lower_mark_eV": -6.3, "upper_mark_eV": 0.0}, "F 2p": {"electrons_per_atom": 5.7, "centre_eV": -4.7, "lower_mark_eV": -6.4, "upper_mark_eV": -3.0}}, "shares_within_0.3_eV_of_the_valence_band_top_percent": {"V 3d": 81, "F 2p": 17, "Ni 3d": 1, "the rest": 2}, "shares_within_0.3_eV_of_the_conduction_band_bottom_percent": {"V 3d": 86, "F 2p": 11, "Ni 3d": 1, "the rest": 2}, "shares_of_the_highest_filled_state_percent": {"V 3d": 79, "F 2p": 18, "Ni 3d": 2, "the rest": 2}, "shares_of_the_lowest_empty_state_percent": {"V 3d": 87, "F 2p": 11, "the rest": 2}}, "structure": {"cell": {"a": 7.305, "b": 7.461, "c": 10.383}, "sites": [["Fr", "4e", 0, 0.25, 0.6205], ["Ni", "4c", 0.25, 0.25, 0.25], ["V", "4a", 0, 0, 0], ["F", "4e", 0, 0.25, 0.3214], ["F", "4e", 0, 0.25, 0.9324], ["F", "16j", 0.1873, 0.0545, 0.1229]], "relaxed_in": "r²SCAN+U (U = 2.4 eV on Ni and 1 eV on V)", "starting_structure": "a guess, made by putting other elements into another crystal's structure, with its cell estimated from like compounds, by learned potentials and a fit to DFT's volumes"}, "ground_state": {"method": "r²SCAN+U", "program": "our DFT code", "energy_above_hull_meV_per_atom": 0, "magnetic_order": "antiferromagnetic"}, "notes_on_the_results": {"notes": ["The remaining notes are on the crystal's structure and ground state.", "The electrons with a U may settle in several states, and this is the lowest that a search found in this cell."]}, "run_times": {"this_property": ["Our DFT code, r²SCAN+U single point with density of states (18 atoms, 5×5×5 k-mesh, 10×10×10 k-mesh for the density of states, spin-polarised): 2.0 min on 16 vCPUs (AMD EPYC)."]}}